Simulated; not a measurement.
{"formula": "LaMn3Cr4O12", "space_group": "Im-3", "property": "effective masses", "method": {"name": "r²SCAN+U without spin–orbit coupling or phonons, as the bare bands' conductivity masses, averaged over each edge's carriers at 300 K", "program": "The DFT code and BoltzTraP2 26.3.1"}, "notes": ["The distance to the next band is the least at one k-point, among the states within 0.1 eV of the edge.", "The moments are held in their order, which a real crystal may have lost at 300 K. Another order, even of nearly the same energy, can halve or double a heavy mass.", "These masses can depend strongly on the U, and with the same U two codes differed by a quarter in one of our tests. Real carriers in such a crystal may hop as small polarons, which are left out.", "The remaining notes are on the crystal's structure and ground state.", "In our tests on oxides, the gap in r²SCAN with a U missed measured ones by 0.5 eV on average, and was about as often too wide as too narrow.", "r²SCAN+U can choose the wrong magnetic order, or give one to a crystal that really has none."], "caution": "Some of these results are doubtful; see the notes after them.", "structure": {"cell": {"a": 7.409}, "sites": [["La", "2a", 0, 0, 0], ["Mn", "6b", 0, 0.5, 0.5], ["Cr", "8c", 0.25, 0.25, 0.25], ["O", "24g", 0, 0.1772, 0.3098]], "relaxed_in": "r²SCAN+U (U = 1.7 eV on Mn and 1 eV on Cr)", "starting_structure": "a calculated one from the Materials Project"}, "values": {"electron_mass_mₑ": 17, "electron_density_of_states_mass_mₑ": 23, "effective_density_of_conduction_states_at_300_K_per_cm3": 2.7e+21, "distance_to_the_next_conduction_band_of_its_spin_eV": 0.0, "hole_mass_mₑ": 3.8, "hole_density_of_states_mass_mₑ": 7.8, "effective_density_of_valence_states_at_300_K_per_cm3": 5.5e+20, "distance_to_the_next_valence_band_of_its_spin_eV": 0.0}, "ground_state": {"method": "r²SCAN+U", "program": "dft", "energy_above_hull_meV_per_atom": 0, "magnetic_order": "antiferromagnetic"}, "notes_on_the_results": {"notes": ["Three bands of one spin meet at the conduction bottom.", "Three bands of one spin meet at the valence top.", "The gap of these bands, 1.87 eV, is well under HSE06's, 3.31, but HSE06 can overstate the gaps of such compounds, so either may be the nearer.", "The magnetic cell is twice as large as the crystal's primitive cell. That folds the bands, so the next band can be the same one, brought from another wavevector."], "on_the_method": {"known_error": "We have no test on magnets or on bands as narrow as its electrons' and holes', whose masses depend strongly on the functional and the U, and whose real carriers often hop as small polarons."}}, "run_times": {"this_property": ["r²SCAN+U single point with band energies, 7 runs (40 atoms, 108 k-points, spin-polarised): from 31 s (bands at 15 k-points) to 2.8 min (bands at 160 k-points) on 16 vCPUs (AMD EPYC), summing to 13 min.", "BoltzTraP2, band interpolation and Boltzmann transport (40 atoms, 22 bands, 104 irreducible k-points): 7 s on 4 vCPUs (AMD EPYC).", "Together these used 3.5 vCPU-hours."]}}